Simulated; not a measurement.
{"formula": "Cs3Pb2Br9", "space_group": "P-3m1", "property": "plasma frequency and Fermi velocity", "method": {"name": "r²SCAN+rVV10", "program": "The DFT code and BoltzTraP2 26.3.1", "known_error": "In our tests on 28 metals, its plasma frequencies missed the measured ones by 13% in the median and were mostly too high, most of all in the magnets Fe and FeSn, at 1.7 and 2.6 times the measured."}, "notes": ["BoltzTraP2 interpolated the bands from 7846 irreducible k-points. The sums over the Fermi surface are at 300 K, without spin–orbit coupling. The plasma frequency is Drude's, unscreened. All electrons are taken to have one mean free path λ, which isn't calculated. Correlations that make electrons heavier are left out."], "caution": "Some of these results are doubtful; see the notes after them.", "values": {"plasma_frequency_eV": 0.5, "rms_fermi_velocity_1e5_m_per_s": 2.46, "resistivity_times_mean_free_path_1e-16_ohm_m2": 508, "lowest_plasma_frequency_eV": 0.31, "highest_plasma_frequency_eV": 0.57, "resistivity_times_mean_free_path_along_best_axis_1e-16_ohm_m2": 389, "resistivity_times_mean_free_path_along_worst_axis_1e-16_ohm_m2": null}, "structure": {"cell": {"a": 7.831, "c": 9.661}, "sites": [["Cs", "1a", 0, 0, 0], ["Cs", "2d", "1/3", "2/3", 0.3413], ["Pb", "2d", "1/3", "2/3", 0.8112], ["Br", "3e", 0.5, 0, 0], ["Br", "6i", 0.1627, 0.8373, 0.6612]], "relaxed_in": "r²SCAN+rVV10", "starting_structure": "a calculated one from the Alexandria database"}, "ground_state": {"method": "r²SCAN+rVV10", "program": "dft", "energy_above_hull_meV_per_atom": 25, "magnetic_order": "none"}, "notes_on_the_results": {"notes": ["The plasma frequency is 0.57 eV in the ab plane and 0.31 along c, with a root mean square of 0.50. On their own k-mesh, these sums have 0.057 states per eV and atom at the Fermi level.", "The resistivity times λ is 389 × 10⁻¹⁶ Ω m² in the ab plane and 1300 along c, with a harmonic mean of 508. A product of over 999 isn't given as a value, since it is only rough, and the k-mesh's noise can make it far too low.", "In this method it has few carriers, whose number rests on a slight overlap of the bands, so these figures are only rough.", "The remaining notes are on the crystal's structure and ground state.", "The ground state's bands, in r²SCAN+rVV10, touch or overlap only slightly, and that functional can close a real gap."]}, "run_times": {"this_property": ["r²SCAN+rVV10 single point with band energies, 19 runs (14 atoms, 100 k-points): from 6 s (bands at 24 k-points) to 3.5 min (bands at 1,420 k-points) on 16 vCPUs, summing to 25 min.", "BoltzTraP2, band interpolation and Boltzmann transport, 6 runs (14 atoms, 2 bands): from 2 s (24 irreducible k-points) to 52 s (2,839 irreducible k-points) on 4 vCPUs (AMD EPYC), summing to 65 s.", "BoltzTraP2, band interpolation and Boltzmann transport (14 atoms, 2 bands, 7,846 irreducible k-points): 3.7 min on 32 vCPUs (Intel Xeon).", "Together these used 8.6 vCPU-hours."]}}